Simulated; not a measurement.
{"material": "amorphous SiO₂/largely crystalline HfO₂ with an oxide layer of 75% V and 25% W", "family": "dipole layers between amorphous silica and largely crystalline hafnia", "design": {"dopant": "W", "codopant": "V", "share": 75}, "added_cations_1e14_per_cm2": {"V": 5.44, "W": 1.81}, "method": "Learned potentials made this structure. NEP89 quenched the two films, and PET-MAD relaxed them, and then, with every mass set to 25 u, melted the middle of the stack at 5000 K, held it at 3200 K for 4.5 ps, cooled it to 1400 K in 9 ps and then to 100 K, and relaxed it. r²SCAN at 500 eV (PAW, Γ point, dipole correction) then relaxed it for up to 12 steps, towards 0.12 eV/Å. Atoms tagged 0 stayed where the potentials put them, and those tagged 2 moved as one body. The undoped stacks' and crystalline oxides' values were calculated beforehand in the DFT code, with the same PAW files. A threshold shift is the vacuum step of a blank, which is the same stack with a layer of HfO₂, less this stack's.", "check_against_measurements": "This method missed its check: for six elements, differences between mean shifts were 0.32 V off, where 0.25 was allowed and predicting no change gives 0.44. That supports a large change's direction, and not its size. The other quantities are unchecked. No measured shift was compared for V. No measured shift was compared for W.", "limits": "There is no silicon channel, gate metal or fixed charge, and the layer was put at the interface by hand. The potentials have no explicit long-range electrostatics. PET-MAD's energies favour large dipoles more than r²SCAN's do, so it probably exaggerates differences between layers. The slab's free faces can set its gap. The melt's height is fixed by an assumed volume for each oxide, which the added thickness mostly repeats.", "note": "This is one small glass. Its step scatters from glass to glass by 0.6 to 1.2 V, depending on the layer, so only the mean of many is a prediction. A state's shares are as the DFT code divides it among the atoms, and another division would give other shares.", "zero_of_the_shifts": "The blank only adds HfO₂ to HfO₂, which should shift nothing, yet its vacuum step lies 0.26 ± 0.05 V from that of the stack with no layer, for an unknown cause. So the zero of these shifts is unsure by about that much, and those from the blank were mostly more negative than the measured ones. This layer's mean shift is negative from the blank and positive from the stack with no layer, so the calculation doesn't show which way it moves a threshold.", "threshold_shift_of_all_cells_V": {"mean": -0.19, "standard_error": 0.072, "cells": 119, "mean_from_the_stack_with_no_layer": 0.081}, "r2SCAN": {"vacuum_step_hafnia_less_silica_eV": -1.32, "slab_gap_eV": 2.095, "highest_filled_state_shares": {"O": 0.95, "Si": 0.0, "Hf": 0.05, "V": 0.0, "W": 0.0}, "lowest_empty_state_shares": {"O": 0.26, "Si": 0.01, "Hf": 0.01, "V": 0.72, "W": 0.0}, "threshold_shift_V": -0.324, "largest_force_left_eV_per_angstrom": 1.33, "dopants": {"V": {"effective_coordination_number": 3.86, "oxygen_bond_angstrom": 1.733, "share_of_its_oxygens_on_Si": 0.14, "share_of_its_oxygens_on_Hf": 0.55}, "W": {"effective_coordination_number": 4.2, "oxygen_bond_angstrom": 1.815, "share_of_its_oxygens_on_Si": 0.11, "share_of_its_oxygens_on_Hf": 0.89}}, "Si_O_Si_bridges": 46, "oxygens_on_one_Si": 4, "O_O_bonds": 0}, "structure_from_the_learned_potentials": {"cell_angstrom": [10.5, 10.5, 30.0], "elements": "O O O O O O Si Si Si O O O Si O Si Si Si Si O O O O O Si O O O Si O O Si O O O Si O O O Si O O Si O O O O O Si Si O Si O O O O O Si O O Si O Si O Si Si Si O O Si O O O O Hf Hf O Hf Hf O O Hf O O O Hf O O O O O O O Hf O Hf O O O O O Hf Hf O O O Hf Hf Hf O Hf O Hf O O O Hf O Hf O O O O O Hf O O O O O Hf O O Hf O Hf O O O Hf O O Hf Hf O V V O W V O O O V O V V O O O O O O O W O O O O O O O O O", "tags": "11001100000011010001100001110101101101101100000100001011100001010101011112222112122221212122212121222122211211112112121221211112221211111111221211111111111111111111111111111", "positions_angstrom": [[0.214, 5.933, 12.163], [3.073, 5.338, 10.363], [2.245, 6.961, 5.88], [9.739, 0.756, 5.093], [0.916, 1.295, 11.055], [7.53, 10.067, 9.635], [4.377, 3.445, 6.661], [8.325, 4.834, 6.442], [2.793, 5.748, 6.808], [3.972, 4.904, 6.029], [1.731, 2.239, 8.732], [9.006, 8.667, 5.421], [5.398, 10.252, 12.087], [4.328, 9.118, 12.548], [6.05, 4.673, 8.67], [8.056, 0.042, 11.117], [5.438, 9.182, 6.498], [8.047, 7.608, 6.218], [8.058, 1.578, 6.864], [3.037, 2.832, 10.981], [3.555, 7.824, 10.47], [2.16, 9.079, 7.631], [0.265, 2.458, 6.67], [9.608, 6.411, 8.453], [4.755, 3.789, 8.222], [6.858, 3.869, 9.885], [2.494, 7.162, 12.884], [0.588, 10.221, 11.13], [3.973, 8.956, 5.822], [8.867, 4.09, 11.619], [6.451, 1.424, 6.742], [7.964, 1.673, 11.038], [2.298, 4.526, 12.786], [10.213, 9.863, 7.301], [10.083, 4.947, 11.045], [0.654, 3.89, 10.447], [1.187, 9.284, 5.223], [5.49, 6.044, 9.388], [3.32, 4.308, 11.559], [9.506, 5.06, 7.554], [9.466, 5.988, 9.976], [1.52, 5.891, 13.1], [5.422, 9.258, 8.141], [1.712, 4.614, 7.28], [3.032, 2.526, 6.548], [6.487, 8.022, 6.091], [5.645, 2.652, 6.03], [3.918, 6.488, 9.604], [9.346, 2.083, 6.004], [3.34, 6.514, 8.121], [2.411, 8.58, 6.095], [6.914, 4.845, 7.289], [6.986, 9.868, 12.141], [8.411, 7.38, 7.827], [0.59, 9.547, 9.692], [9.536, 10.089, 11.61], [1.572, 2.548, 10.304], [0.404, 7.352, 8.224], [8.251, 6.157, 5.505], [1.647, 2.975, 7.302], [6.047, 0.08, 5.938], [3.022, 8.385, 11.925], [5.942, 1.275, 8.275], [7.567, 3.226, 11.22], [10.173, 9.781, 5.68], [5.993, 10.401, 9.155], [8.738, 3.546, 5.52], [5.099, 0.094, 10.505], [0.667, 8.96, 8.244], [5.56, 7.11, 17.911], [1.758, 9.418, 11.92], [4.765, 4.764, 12.162], [2.135, 9.236, 21.306], [2.065, 4.437, 23.374], [9.062, 4.431, 23.38], [0.313, 0.295, 23.082], [0.318, 7.02, 24.476], [5.767, 5.605, 19.4], [1.395, 0.438, 17.025], [7.316, 5.546, 23.095], [0.216, 2.429, 20.867], [7.316, 0.297, 23.089], [5.567, 5.876, 24.907], [0.297, 3.017, 22.891], [3.814, 1.767, 24.475], [6.072, 4.801, 17.266], [2.063, 0.627, 24.892], [10.321, 5.76, 19.22], [5.562, 3.065, 24.86], [3.544, 1.05, 19.186], [2.073, 8.32, 24.838], [3.832, 8.269, 22.887], [0.309, 1.768, 24.474], [9.136, 4.163, 21.225], [3.823, 7.022, 24.475], [4.146, 8.823, 19.155], [9.069, 8.318, 24.852], [6.604, 2.388, 15.625], [2.069, 5.88, 24.898], [2.056, 3.067, 24.841], [5.568, 9.682, 23.371], [7.237, 3.139, 17.398], [9.065, 0.622, 24.9], [3.817, 0.297, 23.081], [5.573, 8.318, 24.85], [7.334, 8.287, 20.775], [3.69, 7.759, 20.792], [5.568, 4.431, 23.383], [1.624, 5.452, 17.409], [5.28, 0.11, 19.454], [3.25, 3.528, 19.098], [1.95, 1.876, 18.265], [5.559, 0.622, 24.898], [7.612, 6.7, 19.406], [8.724, 1.657, 17.778], [7.312, 1.768, 24.482], [9.181, 9.358, 21.066], [9.064, 9.681, 23.373], [1.105, 8.378, 18.948], [9.071, 5.875, 24.904], [3.822, 3.018, 22.894], [9.511, 9.571, 17.85], [3.82, 5.544, 23.09], [0.496, 8.209, 20.807], [5.617, 9.453, 21.207], [1.963, 1.586, 21.169], [6.759, 3.282, 12.652], [9.055, 3.065, 24.858], [7.31, 3.015, 22.897], [2.066, 9.686, 23.367], [9.158, 6.833, 21.268], [0.314, 5.543, 23.089], [3.622, 2.57, 20.827], [5.168, 7.766, 15.695], [7.031, 2.774, 20.716], [3.771, 6.057, 19.502], [5.336, 9.984, 17.39], [5.659, 6.975, 20.914], [0.996, 9.05, 17.197], [2.311, 2.884, 16.514], [0.312, 8.268, 22.89], [7.32, 7.022, 24.482], [1.973, 5.092, 19.544], [7.322, 8.266, 22.892], [5.738, 1.018, 14.844], [5.546, 4.122, 13.588], [4.1, 0.843, 15.541], [9.002, 0.358, 18.959], [6.173, 6.421, 16.245], [0.691, 3.279, 19.13], [7.566, 4.226, 19.291], [5.278, 1.025, 13.094], [8.933, 5.601, 20.102], [5.44, 1.549, 21.012], [3.001, 2.173, 15.12], [4.545, 8.523, 17.266], [10.412, 7.439, 16.346], [6.594, 10.225, 15.043], [8.732, 1.617, 20.582], [2.902, 8.517, 16.759], [1.008, 5.637, 14.625], [4.262, 3.296, 14.356], [7.673, 6.874, 16.176], [0.28, 5.7, 16.307], [6.318, 2.043, 18.735], [1.858, 6.7, 20.917], [0.257, 0.745, 19.46], [5.543, 4.208, 21.064], [1.904, 1.721, 14.073], [2.027, 4.11, 21.305], [9.428, 4.604, 16.581], [6.073, 5.355, 14.56], [7.351, 9.95, 19.38]]}, "structure_after_r2SCAN": {"cell_angstrom": [10.5, 10.5, 30.0], "elements": "O O O O O O Si Si Si O O O Si O Si Si Si Si O O O O O Si O O O Si O O Si O O O Si O O O Si O O Si O O O O O Si Si O Si O O O O O Si O O Si O Si O Si Si Si O O Si O O O O Hf Hf O Hf Hf O O Hf O O O Hf O O O O O O O Hf O Hf O O O O O Hf Hf O O O Hf Hf Hf O Hf O Hf O O O Hf O Hf O O O O O Hf O O O O O Hf O O Hf O Hf O O O Hf O O Hf Hf O V V O W V O O O V O V V O O O O O O O W O O O O O O O O O", "tags": "11001100000011010001100001110101101101101100000100001011100001010101011112222112122221212122212121222122211211112112121221211112221211111111221211111111111111111111111111111", "positions_angstrom": [[0.196, 5.958, 12.09], [3.046, 5.31, 10.366], [2.245, 6.961, 5.88], [9.739, 0.756, 5.093], [0.821, 1.307, 11.024], [7.526, 10.09, 9.63], [4.377, 3.445, 6.661], [8.325, 4.834, 6.442], [2.793, 5.748, 6.808], [3.972, 4.904, 6.029], [1.731, 2.239, 8.732], [9.006, 8.667, 5.421], [5.35, 10.26, 12.051], [4.257, 9.168, 12.561], [6.05, 4.673, 8.67], [7.999, 0.024, 11.142], [5.438, 9.182, 6.498], [8.047, 7.608, 6.218], [8.058, 1.578, 6.864], [2.948, 2.824, 11.052], [3.533, 7.802, 10.488], [2.16, 9.079, 7.631], [0.265, 2.458, 6.67], [9.608, 6.411, 8.453], [4.755, 3.789, 8.222], [6.857, 3.862, 9.883], [2.443, 7.205, 12.897], [0.529, 10.23, 11.122], [3.973, 8.956, 5.822], [8.869, 4.048, 11.614], [6.451, 1.424, 6.742], [7.846, 1.654, 11.135], [2.23, 4.572, 12.834], [10.213, 9.863, 7.301], [10.045, 4.943, 11.018], [0.62, 3.908, 10.389], [1.187, 9.284, 5.223], [5.473, 6.032, 9.401], [3.248, 4.308, 11.604], [9.506, 5.06, 7.554], [9.401, 5.981, 9.963], [1.446, 5.946, 13.102], [5.422, 9.258, 8.141], [1.712, 4.614, 7.28], [3.032, 2.526, 6.548], [6.487, 8.022, 6.091], [5.645, 2.652, 6.03], [3.895, 6.464, 9.618], [9.346, 2.083, 6.004], [3.34, 6.514, 8.121], [2.411, 8.58, 6.095], [6.914, 4.845, 7.289], [6.913, 9.782, 12.106], [8.411, 7.38, 7.827], [0.548, 9.541, 9.691], [9.485, 10.083, 11.617], [1.524, 2.552, 10.301], [0.404, 7.352, 8.224], [8.251, 6.157, 5.505], [1.647, 2.975, 7.302], [6.047, 0.08, 5.938], [2.978, 8.407, 11.917], [5.942, 1.275, 8.275], [7.525, 3.237, 11.248], [10.173, 9.781, 5.68], [5.988, 10.401, 9.145], [8.738, 3.546, 5.52], [5.056, 0.061, 10.464], [0.667, 8.96, 8.244], [5.865, 7.49, 17.613], [1.71, 9.44, 11.906], [4.698, 4.739, 12.186], [2.491, 9.624, 21.02], [2.436, 4.788, 23.087], [9.433, 4.782, 23.093], [0.684, 0.646, 22.795], [0.689, 7.371, 24.188], [6.083, 5.98, 19.14], [2.032, 0.737, 16.772], [7.687, 5.897, 22.808], [0.48, 2.836, 20.576], [7.687, 0.648, 22.802], [5.938, 6.228, 24.619], [0.668, 3.368, 22.604], [4.185, 2.118, 24.188], [6.335, 5.194, 17.068], [2.434, 0.978, 24.605], [10.535, 6.172, 18.669], [5.932, 3.416, 24.573], [4.055, 1.482, 18.847], [2.444, 8.671, 24.551], [4.203, 8.62, 22.6], [0.68, 2.12, 24.187], [9.501, 4.549, 20.913], [4.194, 7.374, 24.188], [4.496, 9.226, 18.889], [9.44, 8.669, 24.565], [6.722, 2.918, 15.325], [2.44, 6.232, 24.611], [2.427, 3.418, 24.554], [5.939, 10.033, 23.084], [7.574, 3.595, 17.037], [9.436, 0.973, 24.613], [4.188, 0.648, 22.793], [5.944, 8.67, 24.563], [7.697, 8.666, 20.49], [4.022, 8.139, 20.494], [5.938, 4.782, 23.096], [1.986, 5.713, 17.134], [5.708, 0.485, 19.159], [3.579, 3.912, 18.819], [2.279, 2.175, 18.212], [5.93, 0.973, 24.611], [7.932, 7.091, 19.104], [9.08, 2.105, 17.245], [7.683, 2.12, 24.195], [9.519, 9.709, 20.874], [9.435, 10.032, 23.086], [1.388, 8.884, 18.649], [9.442, 6.226, 24.617], [4.193, 3.369, 22.607], [9.874, 10.088, 17.36], [4.191, 5.895, 22.803], [0.821, 8.641, 20.53], [6.035, 9.841, 20.915], [2.299, 2.007, 20.525], [6.716, 3.388, 12.666], [9.426, 3.416, 24.571], [7.681, 3.366, 22.61], [2.437, 10.037, 23.08], [9.559, 7.172, 20.899], [0.685, 5.894, 22.802], [4.053, 2.992, 20.539], [5.492, 8.177, 15.397], [7.41, 3.157, 20.413], [4.109, 6.442, 19.222], [5.802, 10.301, 17.147], [5.995, 7.363, 20.621], [1.35, 9.348, 16.863], [2.424, 3.147, 16.424], [0.683, 8.619, 22.602], [7.691, 7.373, 24.195], [2.31, 5.468, 19.256], [7.693, 8.618, 22.605], [5.929, 1.411, 14.605], [5.492, 4.185, 13.658], [4.448, 1.0, 15.454], [9.266, 0.833, 18.457], [6.371, 6.738, 15.94], [0.986, 3.74, 18.91], [7.89, 4.651, 19.036], [5.257, 1.108, 12.941], [9.242, 5.973, 19.726], [5.846, 1.928, 20.737], [2.964, 2.076, 15.217], [4.912, 8.895, 16.986], [10.577, 7.662, 16.36], [6.998, 10.774, 14.807], [9.07, 1.98, 20.193], [3.238, 8.758, 16.526], [0.845, 5.828, 14.601], [4.238, 3.325, 14.388], [7.9, 7.038, 15.748], [0.395, 5.943, 16.394], [6.842, 2.374, 18.48], [2.134, 7.108, 20.539], [0.512, 1.178, 19.041], [5.854, 4.56, 20.763], [1.906, 1.748, 14.087], [2.457, 4.52, 21.041], [9.5, 4.802, 16.599], [5.96, 5.582, 14.463], [7.771, 10.267, 19.022]]}, "run_times": ["melt and quench of 2 cells with the learned potential PET-MAD, 64 runs (173 atoms): 3,516 to 6,441 s each on 4 vCPUs (AMD EPYC).", "r²SCAN relaxation, 128 runs (173 atoms): 107 to 1,546 s each on 16 vCPUs (AMD EPYC, Intel Xeon).", "HSE06 single point, 4 runs (173 atoms): 647 to 3,188 s each on 16 vCPUs (AMD EPYC, Intel Xeon)."]}